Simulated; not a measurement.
{"formula": "CsK2TcBr8", "space_group": "P2/m", "property": "magnetic ordering temperature, exchange couplings and magnons", "method": {"name": "r²SCAN+rVV10 fit to collinear orders' energies, with a classical Monte Carlo", "program": "The DFT code and UppASD 6.0.2", "known_error": "On insulators in our tests, it came within a quarter of the measured ordering temperature for 8 of 17, and was mostly too high."}, "notes": ["The couplings are from the energies of collinear orders, with the relaxed crystal held. 14 runs were made, in cells of up to 24 atoms. The k-meshes have 24 to 30 points.", "The Curie–Weiss temperature is much rougher than an ordering temperature, and can have the wrong sign where couplings compete.", "With the same couplings, quantum spins S would have mean-field and Curie–Weiss temperatures (S + 1)/S times as large as these classical ones.", "The remaining notes are on the crystal's structure and ground state.", "Without a U, the gap in r²SCAN+rVV10 of a compound with moments on an open d shell can be several times too narrow.", "r²SCAN+rVV10 can choose the wrong magnetic order, or give one to a crystal that really has none."], "caution": "Some of these results are doubtful; see the notes after them.", "values": {"neel_temperature_K": null}, "structure": {"cell": {"a": 5.999, "b": 7.109, "c": 9.4, "beta": 107.95}, "sites": [["Cs", "1a", 0, 0, 0], ["K", "2n", 0.3358, 0.5, 0.684], ["Tc", "1c", 0, 0, 0.5], ["Br", "2m", 0.3543, 0, 0.7313], ["Br", "2n", 0.2477, 0.5, 0.0039], ["Br", "4o", 0.1729, 0.2493, 0.3755]], "relaxed_in": "r²SCAN+rVV10", "starting_structure": "a calculated one from the Alexandria database"}, "ground_state": {"method": "r²SCAN+rVV10", "program": "dft", "energy_above_hull_meV_per_atom": 44, "magnetic_order": "antiferromagnetic"}, "notes_on_the_results": {"notes": ["The fit is too poor for any of the figures below to be given as a value. Such a misfit comes from couplings of more than two spins, from orbitals that are filled differently in different orders, or from longer couplings than could be fitted.", "They are fitted to E = −Σ J e·e over pairs of unit vectors, so a positive J favours parallel spins. There are 4 couplings, out to 9.4 Å, which take in those of longer bonds. Of the couplings, 3 are too small to tell from none, and taken as none. The fit misses the energies by 4.2 meV per spin, where those energies span 19 meV per spin. The spins are Tc 3.0 μB, by the orders' net moments.", "The chief couplings in meV, each with the first atom's number of such neighbours and how their spins lie: Tc–Tc −6.42 (2 at 6.00 Å, opposed).", "All of one atom's couplings add up to: Tc +12.8 meV. In such a sum each counts as positive where it favours this order. In the model, parallel spins lie 13 meV per spin above this order, with the structure held.", "In the model this order is stable against every small turn, so no spiral, canting or other order lies lower.", "In a classical Monte Carlo (UppASD) it orders at 1.7 K, against 50 K in mean field. Its couplings of over a twentieth of the strongest join the spins only into chains. The Monte Carlo's figure then rests on what little holds the order together, and on the shape of the sample that was simulated, so it isn't given as a value. Whether and where the real crystal orders would also depend on quantum fluctuations and on the anisotropy, which is left out. The Curie–Weiss temperature is −50 K for these classical spins.", "Magnons, by UppASD's linear spin-wave theory without anisotropy: their band is 8.5 meV wide, and long waves travel at 7.8 km/s in the fastest direction. The long waves' speed in the slowest direction couldn't be settled."]}, "run_times": {"this_property": ["r²SCAN+rVV10 single point, 14 runs (24 atoms, spin-polarised): from 13 s to 42 s (both of those: 24 k-points) on 16 vCPUs (Intel Xeon), summing to 5.4 min.", "UppASD, classical Heisenberg Monte Carlo temperature scan with the model's ground state and spin waves (2 spins and 2 couplings per cell, supercells of some thousands of spins): 21 s on 16 vCPUs (AMD EPYC).", "Together these used 91 vCPU-minutes."]}}